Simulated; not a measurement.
{"formula": "SrS3", "space_group": "P-42_1m", "property": "point defect", "of": {"defect": "Se on S's site", "site": ["S", "2c", 0, 0.5, 0.1936]}, "method": {"name": "HSE06 supercell at one k-point, with the atoms held where r²SCAN left them after a search in PBEsol, and corrected for its size", "program": "VASP 6.6.1, with our DFT code for the band gap and the permittivities, and pydefect 0.10.1 for the correction", "known_error": "This sort of defect wasn't checked systematically, but donors' levels deeper than 0.1 eV were 0.3 eV from measured ones on average, and anion vacancies' 0.5 eV."}, "notes": ["An electron that might trap itself beside it wasn't sought. Only the nearest neighbours are listed, so longer bonds may be left out.", "The remaining notes are on the crystal's structure and ground state.", "The gap in r²SCAN is typically 20 to 30% too narrow, by our tests."], "caution": "Some of these results are doubtful; see the notes after them.", "values": {"host_band_gap_eV": 2.59, "stable_charges": null, "transition_levels": [{"charges": "+1/0", "above_valence_band_eV": null, "below_conduction_band_eV": null}, {"charges": "0/-2", "above_valence_band_eV": null, "below_conduction_band_eV": null}]}, "structure": {"cell": {"a": 6.752, "c": 3.961}, "sites": [["Sr", "2a", 0, 0, 0], ["S", "2c", 0, 0.5, 0.1936], ["S", "4e", 0.1846, 0.6846, 0.4734]], "relaxed_in": "r²SCAN", "starting_structure": "a calculated one from the Materials Cloud three-dimensional crystals database, as copied in the data set Massive Atomic Diversity"}, "ground_state": {"method": "r²SCAN", "program": "our DFT code", "energy_above_hull_meV_per_atom": 40, "magnetic_order": "none"}, "notes_on_the_results": {"notes": ["Charges from +2 to −2 were calculated, in a supercell of 48 atoms whose images lie 9.5 Å apart. There, at one mean-value k-point, away from Γ, VASP relaxed 16 defect structures with PBEsol, and then, with r²SCAN, the best at each charge that the defect held. A relaxation stops, often at its first step in the second functional, once it is predicted to gain under 4 meV more in the first or 8 meV in the second, and that gain is counted. One that runs out of steps may have up to 50 meV left. The size correction (after Kumagai and Oba) uses a static permittivity of 11.3 to 14.2 by axis. Of two sites it is on the one that is lowest at a charge of 0, by 0.11 eV in PBEsol. Its other charges were started only there, and on another site its levels may differ.", "VASP then ran HSE06 on four of the defect's structures and on the perfect cell, with the atoms held. Those are the states that were stable in r²SCAN or might become so, and the hybrid hasn't tested any other charge. The valence-band top is the perfect cell's highest level, moved by r²SCAN's step from its k-point to the true top, and the gap of 2.6 eV is HSE06's by our DFT code.", "The study in r²SCAN has these doubts. At a charge of −2, but for the move of the conduction-band bottom to HSE06's, electrons are bound hardly more deeply than in the perfect crystal, if at all, and may lie on the host. So that charge isn't counted. A hole traps itself beside it by 0.22 eV, and in the perfect crystal by perhaps 0.19 eV, so the defect hardly binds it, and the energy and levels at a charge of +1 aren't counted. Whether a charge more negative than 0 is stable isn't known, since that turns on an energy that this method can't give. The hybrid ran only on its structures, so a level beside a charge of +1 and −2 isn't settled here either.", "As the Fermi level rises through the gap, the defect's charge seems to go from +1 to 0, then −2. (+1/0) isn't settled, and came out 0.02 eV above the valence-band top and 2.56 eV below the conduction-band bottom. (0/−2) isn't settled, and came out 2.31 eV above the valence-band top and 0.28 eV below the conduction-band bottom. It takes more than one electron at once (negative U), and there the charge −1 lies 0.16 eV higher.", "Counting from the valence-band top, the study from r²SCAN's energies, in the same gap, has (+1/0) at 0.22 eV; (0/−2) at 2.25 eV. That study's energy at a charge of +1 isn't plain r²SCAN's, whose self-interaction tends to spread a carrier. The trapped hole's energy is taken from its orbital, as calculated in the same structure without that carrier. Not all of that study's levels are settled.", "At a charge of 0, it has 2 S at 2.23 Å, where S had 2 S at 2.08 Å. At a charge of +1, with one unpaired electron and 73% of the atoms' spin on three S, it has 2 S at 2.22 Å, where S had 2 S at 2.08 Å. At a charge of −2, it has 4 S at 2.39 to 2.74 Å, where S had 2 S at 2.08 Å, and lies 0.5 Å off the site, and one S atom has moved 0.8 Å off its site.", "That near the conduction-band bottom, and at so high a charge, (0/−2) may not lie in the gap at all, given the error of the correction for the cell's size.", "HSE06 often makes so wide a gap too narrow, by a few tenths of an eV or, in the widest, by over 2 eV, so levels may lie further from one edge or both than is given, and one just inside the true gap may be missed.", "The remaining notes are on the crystal's structure and ground state.", "Another structure of this formula, one from the Materials Project in space group Aea2, lies 7 meV per atom below the crystal."]}, "run_times": {"this_property": ["Our DFT code, r²SCAN single point (8 atoms, 48 k-points): 5 s on 4 vCPUs (AMD EPYC).", "Our DFT code, HSE06 single point with band energies (8 atoms, 54 k-points, bands at 3 k-points): 29 s on 16 vCPUs (AMD EPYC).", "Our DFT code, r²SCAN single point with band energies (8 atoms, 108 k-points, bands at 4 k-points): 8 s on 4 vCPUs (AMD EPYC).", "Our DFT code, r²SCAN DFPT Γ-point phonons, permittivity and Born charges with their ground state (8 atoms, 80 k-points, further k-points of its own for the field's response): 18 s on 16 vCPUs (AMD EPYC).", "pydefect, finite-size charge corrections, 29 runs: 2 to 5 s each on 4 vCPUs, summing to 80 s.", "Its runs, timed or not, include those on the perfect crystal, and the semilocal search for the defect's structures."]}}